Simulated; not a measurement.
{"formula": "Ca4AuGa", "space_group": "C2/c", "property": "Mössbauer parameters", "of": {"nucleus": "197Au"}, "method": {"name": "r²SCAN", "program": "dft", "known_error": "Those of linear gold(I) were 11 to 38% too small, and those of square-planar gold(III) up to 1.9 mm/s off, most of all where the measured one is near zero."}, "notes": ["Spin–orbit coupling is left out, which can move the gradients at and beside Au. In our tests it moved some heavy elements' by next to nothing, and Bi's in Bi₂Se₃ by over half.", "The line was fitted to shifts from −1.47 to +2.45 mm/s, so one outside that range may be further off."], "values": {"sites": {"Au": {"isomer_shift_mm_per_s": null, "quadrupole_splitting_mm_per_s": 1.94, "Vzz_1e21_V_per_m2": 18.2, "asymmetry": 0.17, "Vzz_axis": "at 37° to its shortest bond (to Ca)"}}}, "structure": {"cell": {"a": 9.508, "b": 13.983, "c": 6.817, "beta": 124.36}, "sites": [["Ca", "8f", 0.1253, 0.1808, 0.0897], ["Ca", "8f", 0.1973, 0.4425, 0.2641], ["Au", "4e", 0, 0.0047, 0.25], ["Ga", "4e", 0, 0.6344, 0.25]], "relaxed_in": "r²SCAN", "starting_structure": "a calculated one from the Alexandria database"}, "ground_state": {"method": "r²SCAN", "program": "dft", "energy_above_hull_meV_per_atom": 55, "magnetic_order": "none"}, "notes_on_the_results": {"notes": ["The parameters are for atoms at rest. Velocities are for the γ ray of 77.3 keV. The splitting has the sign of eQVzz, for the ground level's tabulated quadrupole moment Q of +547 mb (Stone, IAEA, INDC(NDS)-0833, 2021).", "At Au the isomer shift comes out as +6.98 mm/s.", "By Löwdin's projections in the DFT code, Au's d orbitals hold 9.69 electrons, and dxy + dx²−y² − (dxz + dyz)/2 − dz² is +0.01, with z along the axis of Vzz. These counts move charge from anions to cations, so they compare only between sites with like neighbours, and to about 0.03 electron. A positive imbalance makes Vzz more positive, but uneven p orbitals, which aren't counted, often outweigh it.", "The isomer shift is against a source in Pt, from the density at the nucleus by a straight line that is fitted to the measured shifts of 12 sites. It misses those by nearly a fifth of their range, so the shift isn't given as a value."]}, "run_times": {"this_property": ["r²SCAN single point with electric field gradients (12 atoms, 504 k-points): 2.4 min on 4 vCPUs (Intel Xeon).", "r²SCAN single point with electric field gradients on a coarser k-mesh as a check (12 atoms, 240 k-points): 97 s on 4 vCPUs (Intel Xeon).", "r²SCAN single point (12 atoms, 240 k-points): 12 s on 16 vCPUs (AMD EPYC).", "Together these used 19 vCPU-minutes."]}}